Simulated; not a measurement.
{"formula": "Ti2S3", "space_group": "C2/c", "property": "Bader charges", "method": {"name": "r²SCAN, with Bader's analysis of the density", "program": "our DFT code", "known_error": "In our tests on over 100 crystals, our DFT code's and VASP's mean charges of an element differed by 0.01 e in the median, and by about 0.3 e at most, in perchlorates, where our DFT code's match a calculation with all the electrons."}, "notes": ["Sites are numbered by element in the order of the structure's list, and are given only where an element's atoms differ by 0.05 e or more.", "A Bader charge is not an oxidation state: in a salt it's usually smaller, and in an alloy it also counts how the atoms share the space.", "Our own script averages the atoms' charges, and gives any maximum of the density on a bond between two like atoms of a non-metal or metalloid to those atoms.", "Electrons between the atoms, as in an electride, count as an atom's unless the density has a maximum there.", "The remaining notes are on the crystal's structure and ground state.", "The crystal lies 47 meV per atom above another structure of this formula, one built by analogy with a form of Hf₂Se₃, in space group Cc."], "caution": "The crystal's structure or ground state is in some doubt; see the notes after the results.", "structure": {"cell": {"a": 10.379, "b": 5.971, "c": 11.785, "beta": 106.87}, "sites": [["Ti", "8f", 0.0458, 0.0838, 0.8832], ["Ti", "8f", 0.125, 0.4156, 0.1209], ["S", "4c", 0.25, 0.25, 0], ["S", "4e", 0, 0.5873, 0.25], ["S", "8f", 0.0879, 0.2529, 0.4989], ["S", "8f", 0.1639, 0.0795, 0.2477]], "relaxed_in": "r²SCAN", "starting_structure": "a calculated one from the Materials Project"}, "values": {"mean_charges_e": {"Ti": 1.71, "S": -1.14}, "charges_of_unlike_sites_e": {"S1": -1.19, "S2": -1.12, "S3": -1.15, "S4": -1.11}, "mean_basin_volumes_Å3": {"Ti": 9.3, "S": 22.9}}, "ground_state": {"method": "r²SCAN", "program": "our DFT code", "energy_above_hull_meV_per_atom": 47, "magnetic_order": "antiferromagnetic", "kind_of_order_is_decided_in_this_method": false}, "notes_on_the_results": {"notes": ["The remaining notes are on the crystal's structure and ground state.", "The magnetic order is undecided, since the lowest states are too close to rank with confidence. DFT often gives a metal weak moments that the real one lacks, so this one's may not be real."]}, "run_times": {"this_property": ["Our DFT code, r²SCAN single point with Bader charges (40 atoms, 144 k-points, spin-polarised): 7.2 min on 16 vCPUs (AMD EPYC)."]}}